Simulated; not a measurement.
{"formula": "CuCr4TiSe8", "space_group": "F-43m", "property": "magnetic moments under pressure", "method": {"name": "r²SCAN, from cells of slightly less and more volume with the shape and atoms relaxed, at 0 K", "program": "dft", "known_error": "In our tests of r²SCAN on three strongly magnetic metals, the net moment's fall with pressure was within 12% of the measured one in two of them, but three times too small in YFe₂, and in 29 crystals whose d ln m/d ln V was 1 or more, another meta-GGA found no magnetic order in half, and typically differed by a factor of two in the rest."}, "notes": ["The remaining notes are on the crystal's structure and ground state.", "Without a U, r²SCAN can turn an insulating sulfide or selenide with moments into a metal, as r²SCAN did GaV₄S₈ in our tests, though most such metals had no gap in HSE06 either.", "r²SCAN can give a metal moments that are too large, or that the real one lacks, and can choose the wrong order."], "caution": "Some of these results are doubtful; see the notes after them.", "values": {"log_moment_slope_with_log_volume": 0.46, "hydrostatic_bulk_modulus_GPa": 78.6}, "structure": {"cell": {"a": 10.553}, "sites": [["Cu", "4a", 0, 0, 0], ["Cr", "16e", 0.6283, 0.6283, 0.6283], ["Ti", "4c", 0.25, 0.25, 0.25], ["Se", "16e", 0.384, 0.384, 0.384], ["Se", "16e", 0.867, 0.867, 0.867]], "relaxed_in": "r²SCAN", "starting_structure": "a calculated one from the Open Quantum Materials Database"}, "ground_state": {"method": "r²SCAN", "program": "dft", "energy_above_hull_meV_per_atom": 33, "magnetic_order": "ferromagnetic"}, "notes_on_the_results": {"notes": ["With 2% less and more volume (steps of 0.02 in ln V), and the shape and atoms relaxed, in the same magnetic order, the pressure changes by +1.65 and −1.50 GPa, which is a bulk modulus of 78.6 GPa.", "The integral of the spin density's size, which is 1.15 μB per atom, changes by −0.92% when squeezed and by +0.94% when stretched, so d ln m/d ln V is 0.46. The net moment doesn't change.", "Its elastic constants didn't settle whether the structure is mechanically stable, and these results are for it with its symmetry kept.", "The remaining notes are on the crystal's structure and ground state.", "The Ti ions lie on a symmetry axis and, by a rough count from the net moment, may have their d level partly filled, and no run started from a Jahn–Teller distortion that alternates from ion to ion. So r²SCAN could have missed a gap that needs such a distortion, or an order of the orbitals or charges.", "The ground state's Fermi level lies about 0.3 eV above a gap of about 0.4 eV, with 1 electron between them for every 14 atoms."]}, "run_times": {"this_property": ["r²SCAN relaxation in a fixed cell, 3 runs (14 atoms, 7×7×7 k-mesh, spin-polarised): from 22 s (2 steps) to 39 s (4 steps) on 16 vCPUs (AMD EPYC), summing to 94 s."]}}